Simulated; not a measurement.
{"material": "amorphous SiO₂/largely crystalline HfO₂ with an oxide layer of 50% B and 50% Sc, at 10.9×10¹⁴ cations/cm²", "family": "thinner and thicker dipole layers between amorphous silica and largely crystalline hafnia", "design": {"dopant": "Sc", "codopant": "B", "share": 50, "cations": 12}, "added_cations_1e14_per_cm2": {"B": 5.44, "Sc": 5.44}, "method": "Learned potentials made this structure. NEP89 quenched the two films, and PET-MAD relaxed them, and then, with every mass set to 25 u, melted the middle of the stack at 5000 K, held it at 3200 K for 4.5 ps, cooled it to 1400 K in 9 ps and then to 100 K, and relaxed it. r²SCAN at 500 eV (PAW, Γ point, dipole correction) then relaxed it for up to 12 steps, towards 0.12 eV/Å. Atoms tagged 0 stayed where the potentials put them, and those tagged 2 moved as one body. The undoped stacks' and crystalline oxides' values were calculated beforehand in the DFT code, with the same PAW files. A threshold shift is the vacuum step of a blank, which is the same stack with a layer of HfO₂, less this stack's. The blank's layer has as many cations as this one. What HSE06 adds to the blank is taken from a blank with eight. No cell was tested for whether bonds still join the silica to the hafnia.", "check_against_measurements": "At this dose the method failed its check. With La, Al and Y, mean shifts from the blank were 0.37 V off, where predicting no shift gives 0.29, though the three came out in the measured order. From the stack with no layer, which wasn't the check's zero, they were 0.20 V off. The measured values were interpolated or scaled from other doses, and the other elements and quantities are unchecked at this one. No measured shift was compared for B. Measured with Sc alone, in other stacks: −0.05 V for a whole film of its oxide, with fixed charge taken out (Adachi et al., ECS Transactions 11(4), 157, 2007).", "limits": "There is no silicon channel, gate metal or fixed charge, and the layer was put at the interface by hand. The potentials have no explicit long-range electrostatics. PET-MAD's energies favour large dipoles more than r²SCAN's do, so it probably exaggerates differences between layers. The slab's free faces can set its gap. The melt's height is fixed by an assumed volume for each oxide, which the added thickness mostly repeats.", "note": "This is one small glass. Its step scatters from glass to glass by 0.6 to 1.2 V, depending on the layer, so only the mean of many is a prediction. A state's shares are as the DFT code divides it among the atoms, and another division would give other shares.", "zero_of_the_shifts": "The blank only adds HfO₂ to HfO₂, which should shift nothing, yet its vacuum step lies 0.41 ± 0.05 V from that of the stack with no layer, for an unknown cause. So the zero of these shifts is unsure by about that much, and those from the blank were mostly more negative than the measured ones. This layer's mean shift is negative from the blank and positive from the stack with no layer, so the calculation doesn't show which way it moves a threshold.", "threshold_shift_of_all_cells_V": {"mean": -0.246, "standard_error": 0.081, "cells": 127, "mean_from_the_stack_with_no_layer": 0.161}, "r2SCAN": {"vacuum_step_hafnia_less_silica_eV": -0.502, "slab_gap_eV": 4.25, "highest_filled_state_shares": {"O": 0.95, "Si": 0.01, "Hf": 0.03, "B": 0.0, "Sc": 0.01}, "lowest_empty_state_shares": {"O": 0.39, "Si": 0.0, "Hf": 0.61, "B": 0.0, "Sc": 0.0}, "threshold_shift_V": -1.184, "largest_force_left_eV_per_angstrom": 0.088, "dopants": {"B": {"effective_coordination_number": 2.97, "oxygen_bond_angstrom": 1.372, "share_of_its_oxygens_on_Si": 0.5, "share_of_its_oxygens_on_Hf": 0.28}, "Sc": {"effective_coordination_number": 4.49, "oxygen_bond_angstrom": 2.051, "share_of_its_oxygens_on_Si": 0.38, "share_of_its_oxygens_on_Hf": 0.43}}, "Si_O_Si_bridges": 39, "oxygens_on_one_Si": 18, "O_O_bonds": 0}, "structure_from_the_learned_potentials": {"cell_angstrom": [10.5, 10.5, 30.0], "elements": "O O O O O Si O Si O O O O Si O Si O Si O Si O O O O Si O Si Si Si O Si O O O Si O Si Si O Si Si O O Si O O Si O Si O O O O O O O Si Si O O O O Si O O O O O O Si O O Si O Hf O O O O Hf Hf O O Hf O O Hf O O Hf O Hf O O O O O Hf O Hf O O O O O O O Hf O O O Hf Hf Hf O O Hf O Hf Hf O O O Hf Hf Hf O O O O O O Hf Hf Hf O O Hf O O O O O O Hf B Sc Sc O Sc O O B O O O O O O B Sc O O O B Sc O O B O O Sc O B O", "tags": "000101110101011001100000000101101110000000101101110011000101111110111101122221211211221121212222121122221221211221121212221111222112111211111212111111111111111111111111111111", "positions_angstrom": [[1.98, 3.914, 8.0], [7.871, 2.614, 8.118], [5.545, 5.747, 6.622], [4.239, 7.442, 9.796], [4.013, 0.08, 6.042], [7.716, 4.079, 17.368], [3.515, 4.891, 10.413], [0.704, 6.163, 11.323], [9.98, 6.447, 5.24], [5.551, 9.252, 16.997], [4.756, 4.007, 8.39], [5.708, 0.502, 11.019], [0.583, 4.335, 8.73], [6.329, 8.75, 10.605], [10.153, 0.801, 11.108], [0.914, 9.46, 8.98], [7.845, 2.907, 6.503], [7.69, 3.26, 18.768], [1.999, 0.057, 9.558], [8.814, 4.104, 5.982], [8.344, 1.584, 5.668], [6.611, 7.559, 8.299], [1.002, 4.284, 5.587], [5.262, 9.753, 6.658], [1.362, 9.98, 6.466], [8.335, 0.04, 6.19], [10.143, 5.045, 6.081], [6.257, 0.24, 16.991], [5.351, 8.254, 6.035], [5.88, 4.846, 12.177], [6.91, 7.838, 14.681], [2.798, 0.661, 8.294], [10.479, 7.581, 11.083], [3.336, 1.282, 14.22], [7.947, 5.723, 17.514], [9.176, 7.733, 5.879], [5.084, 4.227, 6.82], [10.095, 8.07, 7.176], [2.203, 3.553, 6.412], [0.196, 9.522, 7.531], [6.27, 3.27, 6.252], [4.989, 9.603, 8.245], [4.158, 0.94, 11.171], [9.394, 0.018, 7.445], [8.551, 3.747, 10.652], [4.501, 3.715, 9.925], [2.123, 1.965, 6.107], [3.719, 6.394, 10.956], [3.861, 1.287, 12.686], [5.84, 3.966, 10.831], [6.756, 10.362, 6.529], [8.835, 9.25, 5.261], [3.684, 10.462, 15.022], [10.182, 1.908, 12.264], [10.26, 2.956, 8.903], [2.582, 0.539, 6.694], [6.294, 7.138, 6.752], [3.199, 10.22, 10.614], [7.734, 7.048, 6.071], [5.066, 6.293, 11.991], [1.977, 7.133, 14.786], [8.829, 4.348, 12.152], [7.447, 5.343, 12.404], [2.271, 6.635, 11.662], [1.05, 1.076, 10.352], [10.331, 5.324, 7.683], [3.939, 2.252, 10.241], [0.829, 5.217, 10.03], [8.791, 2.629, 9.464], [1.791, 1.694, 14.244], [3.7, 4.014, 6.004], [5.499, 8.369, 9.231], [3.971, 4.81, 15.293], [1.766, 7.394, 23.232], [5.264, 0.711, 24.76], [0.016, 1.025, 22.933], [5.262, 3.518, 24.697], [6.655, 5.391, 19.942], [8.767, 2.144, 23.227], [1.737, 1.314, 18.92], [9.131, 3.422, 16.795], [1.764, 0.712, 24.755], [3.459, 3.47, 20.591], [9.813, 1.16, 17.133], [5.267, 8.771, 24.706], [5.267, 7.395, 23.236], [8.477, 9.045, 16.506], [1.66, 7.848, 20.954], [3.517, 10.06, 24.331], [0.378, 10.376, 19.37], [0.017, 10.062, 24.329], [8.85, 2.407, 21.146], [3.515, 1.026, 22.939], [8.766, 5.959, 24.757], [5.261, 5.958, 24.759], [7.02, 8.803, 22.754], [9.067, 10.024, 18.176], [0.015, 6.278, 22.937], [5.275, 6.608, 19.212], [3.507, 7.705, 19.16], [1.764, 5.958, 24.753], [3.515, 6.278, 22.937], [1.762, 3.518, 24.692], [7.015, 6.279, 22.944], [2.234, 5.648, 17.605], [3.509, 3.548, 22.742], [0.013, 4.807, 24.322], [3.242, 2.812, 18.696], [0.015, 8.798, 22.751], [3.086, 10.379, 19.227], [10.431, 3.797, 20.577], [3.512, 4.808, 24.323], [5.264, 2.144, 23.23], [7.266, 0.325, 18.254], [3.905, 5.234, 19.757], [7.017, 10.061, 24.335], [5.305, 2.729, 21.044], [1.764, 2.143, 23.224], [6.925, 9.107, 20.663], [1.769, 8.769, 24.701], [8.764, 3.52, 24.696], [0.01, 3.549, 22.739], [1.986, 6.199, 19.504], [3.26, 6.472, 16.245], [10.321, 8.901, 20.621], [8.706, 7.611, 21.15], [7.014, 3.552, 22.744], [7.016, 1.029, 22.946], [8.767, 8.77, 24.709], [4.968, 1.19, 17.303], [9.777, 8.072, 18.868], [7.014, 4.809, 24.328], [7.204, 3.539, 20.645], [3.679, 9.082, 20.605], [5.272, 7.638, 21.077], [8.77, 0.712, 24.756], [8.624, 6.337, 19.451], [1.775, 2.196, 20.946], [2.502, 8.411, 16.6], [5.328, 10.186, 20.708], [1.768, 4.741, 20.893], [3.524, 8.802, 22.75], [6.862, 9.68, 12.676], [8.767, 7.398, 23.237], [4.466, 3.858, 14.495], [0.633, 0.689, 15.432], [7.09, 7.61, 12.821], [0.056, 2.756, 18.705], [6.89, 7.653, 16.687], [1.977, 0.93, 16.992], [5.127, 6.602, 17.167], [1.685, 8.303, 15.424], [10.177, 5.26, 12.266], [8.615, 10.067, 20.32], [0.783, 9.263, 15.135], [7.013, 7.874, 18.985], [9.309, 1.037, 14.277], [6.868, 0.554, 15.54], [9.776, 2.49, 17.571], [3.558, 10.085, 16.982], [6.285, 3.784, 16.693], [8.806, 4.903, 20.937], [8.862, 1.163, 10.156], [9.821, 8.477, 11.894], [8.015, 9.851, 14.633], [4.203, 2.559, 14.926], [8.692, 3.263, 13.367], [9.373, 2.042, 13.366], [9.988, 9.813, 11.652], [0.021, 5.559, 19.317], [4.505, 3.044, 17.032], [5.254, 4.036, 13.392], [6.325, 9.878, 11.466], [8.983, 8.065, 12.869]]}, "structure_after_r2SCAN": {"cell_angstrom": [10.5, 10.5, 30.0], "elements": "O O O O O Si O Si O O O O Si O Si O Si O Si O O O O Si O Si Si Si O Si O O O Si O Si Si O Si Si O O Si O O Si O Si O O O O O O O Si Si O O O O Si O O O O O O Si O O Si O Hf O O O O Hf Hf O O Hf O O Hf O O Hf O Hf O O O O O Hf O Hf O O O O O O O Hf O O O Hf Hf Hf O O Hf O Hf Hf O O O Hf Hf Hf O O O O O O Hf Hf Hf O O Hf O O O O O O Hf B Sc Sc O Sc O O B O O O O O O B Sc O O O B Sc O O B O O Sc O B O", "tags": "000101110101011001100000000101101110000000101101110011000101111110111101122221211211221121212222121122221221211221121212221111222112111211111212111111111111111111111111111111", "positions_angstrom": [[1.98, 3.914, 8.0], [7.871, 2.614, 8.118], [5.545, 5.747, 6.622], [4.212, 7.479, 9.761], [4.013, 0.08, 6.042], [7.397, 4.322, 17.296], [3.474, 4.953, 10.356], [0.658, 6.218, 11.284], [9.98, 6.447, 5.24], [5.29, 9.481, 16.939], [4.756, 4.007, 8.39], [5.64, 0.579, 10.953], [0.583, 4.335, 8.73], [6.293, 8.811, 10.592], [10.098, 0.829, 11.098], [0.914, 9.46, 8.98], [7.845, 2.907, 6.503], [7.366, 3.536, 18.708], [1.973, 0.078, 9.562], [8.814, 4.104, 5.982], [8.344, 1.584, 5.668], [6.611, 7.559, 8.299], [1.002, 4.284, 5.587], [5.262, 9.753, 6.658], [1.362, 9.98, 6.466], [8.335, 0.04, 6.19], [10.143, 5.045, 6.081], [5.983, 0.471, 16.909], [5.351, 8.254, 6.035], [5.81, 4.913, 12.183], [6.722, 8.024, 14.62], [2.798, 0.661, 8.294], [10.456, 7.639, 11.013], [3.165, 1.426, 14.18], [7.642, 5.966, 17.443], [9.176, 7.733, 5.879], [5.084, 4.227, 6.82], [10.095, 8.07, 7.176], [2.203, 3.553, 6.412], [0.196, 9.522, 7.531], [6.27, 3.27, 6.252], [4.989, 9.603, 8.245], [4.09, 1.001, 11.171], [9.394, 0.018, 7.445], [8.505, 3.831, 10.587], [4.445, 3.749, 9.923], [2.123, 1.965, 6.107], [3.668, 6.445, 10.921], [3.808, 1.35, 12.686], [5.756, 3.984, 10.871], [6.756, 10.362, 6.529], [8.835, 9.25, 5.261], [3.435, 10.625, 15.034], [10.091, 1.973, 12.216], [10.26, 2.956, 8.903], [2.582, 0.539, 6.694], [6.294, 7.138, 6.752], [3.156, 10.254, 10.633], [7.734, 7.048, 6.071], [4.998, 6.356, 11.96], [1.744, 7.366, 14.676], [8.751, 4.458, 12.086], [7.373, 5.432, 12.343], [2.226, 6.677, 11.632], [1.002, 1.089, 10.341], [10.331, 5.324, 7.683], [3.835, 2.308, 10.24], [0.808, 5.237, 10.017], [8.778, 2.664, 9.462], [1.62, 1.842, 14.123], [3.7, 4.014, 6.004], [5.492, 8.378, 9.224], [3.719, 5.012, 15.179], [1.453, 7.715, 23.164], [4.951, 1.032, 24.692], [-0.297, 1.345, 22.866], [4.95, 3.839, 24.63], [6.342, 5.677, 19.873], [8.454, 2.465, 23.159], [1.439, 1.604, 18.855], [8.796, 3.645, 16.71], [1.451, 1.032, 24.687], [3.145, 3.778, 20.533], [9.567, 1.408, 17.036], [4.954, 9.092, 24.638], [4.954, 7.716, 23.169], [8.2, 9.278, 16.46], [1.362, 8.131, 20.89], [3.204, 10.38, 24.264], [0.096, 10.648, 19.305], [-0.296, 10.382, 24.262], [8.54, 2.712, 21.073], [3.202, 1.346, 22.872], [8.453, 6.28, 24.689], [4.948, 6.278, 24.692], [6.707, 9.124, 22.687], [8.804, 10.288, 18.107], [-0.298, 6.598, 22.87], [4.965, 6.896, 19.148], [3.208, 8.017, 19.075], [1.451, 6.278, 24.685], [3.202, 6.599, 22.869], [1.449, 3.839, 24.625], [6.702, 6.6, 22.877], [1.975, 5.872, 17.532], [3.196, 3.868, 22.675], [-0.3, 5.128, 24.254], [2.956, 3.081, 18.646], [-0.298, 9.119, 22.684], [2.771, 10.663, 19.182], [10.116, 4.081, 20.5], [3.199, 5.129, 24.256], [4.951, 2.464, 23.163], [7.008, 0.585, 18.153], [3.594, 5.539, 19.707], [6.704, 10.382, 24.268], [4.985, 3.037, 20.986], [1.451, 2.464, 23.156], [6.636, 9.386, 20.588], [1.456, 9.09, 24.633], [8.451, 3.84, 24.628], [-0.302, 3.87, 22.671], [1.672, 6.488, 19.412], [2.997, 6.667, 16.151], [10.029, 9.185, 20.56], [8.402, 7.905, 21.077], [6.701, 3.873, 22.677], [6.703, 1.35, 22.878], [8.454, 9.091, 24.641], [4.691, 1.405, 17.253], [9.503, 8.343, 18.808], [6.701, 5.13, 24.261], [6.882, 3.837, 20.582], [3.384, 9.363, 20.55], [4.969, 7.933, 21.003], [8.457, 1.033, 24.689], [8.324, 6.613, 19.386], [1.458, 2.5, 20.867], [2.224, 8.602, 16.539], [5.036, 10.461, 20.599], [1.451, 5.042, 20.808], [3.211, 9.122, 22.682], [6.814, 9.812, 12.625], [8.454, 7.718, 23.169], [4.288, 4.032, 14.465], [0.46, 0.894, 15.373], [6.971, 7.72, 12.786], [-0.255, 3.023, 18.611], [6.625, 7.871, 16.632], [1.757, 1.2, 16.932], [4.827, 6.852, 17.096], [1.429, 8.513, 15.35], [10.112, 5.337, 12.22], [8.327, 10.345, 20.237], [0.509, 9.465, 15.082], [6.725, 8.137, 18.906], [9.129, 1.168, 14.214], [6.585, 0.774, 15.45], [9.485, 2.736, 17.474], [3.287, 10.264, 17.013], [5.97, 4.019, 16.61], [8.499, 5.2, 20.866], [8.816, 1.195, 10.14], [9.746, 8.5, 11.828], [7.782, 10.068, 14.612], [3.97, 2.742, 14.88], [8.595, 3.366, 13.281], [9.251, 2.142, 13.288], [9.927, 9.848, 11.645], [-0.285, 5.826, 19.223], [4.194, 3.241, 16.988], [5.192, 4.183, 13.444], [6.274, 9.973, 11.417], [8.869, 8.047, 12.736]]}, "run_times": ["melt and quench of 2 cells with the learned potential PET-MAD, 64 runs (174 atoms): 3,039 to 5,379 s each on 4 vCPUs (AMD EPYC).", "r²SCAN relaxation, 127 runs (174 atoms): 98 to 826 s each on 16 vCPUs (AMD EPYC, Intel Xeon).", "HSE06 single point, 4 runs (174 atoms): 584 to 919 s each on 16 vCPUs (AMD EPYC, Intel Xeon)."]}